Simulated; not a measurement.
{"formula": "SrFe3Ge2", "space_group": "P6_3/mmc", "property": "Bader charges", "method": {"name": "r²SCAN, with Bader's analysis of the density", "program": "our DFT code", "known_error": "In our tests on over 100 crystals, our DFT code's and VASP's mean charges of an element differed by 0.01 e in the median, and by about 0.3 e at most, in perchlorates, where our DFT code's match a calculation with all the electrons."}, "notes": ["Sites are numbered by element in the order of the structure's list, and are given only where an element's atoms differ by 0.05 e or more.", "A Bader charge is not an oxidation state: in a salt it's usually smaller, and in an alloy it also counts how the atoms share the space.", "Our own script averages the atoms' charges, and gives any maximum of the density on a bond between two like atoms of a non-metal or metalloid to those atoms.", "Electrons between the atoms, as in an electride, count as an atom's unless the density has a maximum there.", "The remaining notes are on the crystal's structure and ground state.", "r²SCAN puts the magnetic metals Cr, Fe and Co too low in energy beside many of their compounds, so one that has been made can seem unstable, most of all where that element is among its competing phases.", "r²SCAN can give a metal moments that are too large, or that the real one lacks, and can choose the wrong order."], "caution": "The crystal's structure or ground state is in some doubt; see the notes after the results.", "values": {"mean_charges_e": {"Sr": 1.35, "Fe": 0.06, "Ge": -0.77}, "charges_of_unlike_sites_e": {"Fe1": 0.31, "Fe2": -0.06}, "mean_basin_volumes_Å3": {"Sr": 19.8, "Fe": 13.8, "Ge": 22.5}}, "structure": {"cell": {"a": 4.072, "c": 14.808}, "sites": [["Sr", "2b", 0, 0, 0.25], ["Fe", "2a", 0, 0, 0], ["Fe", "4f", "1/3", "2/3", 0.0641], ["Ge", "4f", "1/3", "2/3", 0.6007]], "relaxed_in": "r²SCAN", "starting_structure": "a calculated one from the Alexandria database"}, "ground_state": {"method": "r²SCAN", "program": "our DFT code", "energy_above_hull_meV_per_atom": 61, "magnetic_order": "antiferromagnetic", "kind_of_order_is_decided_in_this_method": false}, "notes_on_the_results": {"notes": ["The remaining notes are on the crystal's structure and ground state.", "The magnetic order is undecided, since the lowest states are too close to rank with confidence."]}, "run_times": {"this_property": ["Our DFT code, r²SCAN single point with Bader charges (12 atoms, 576 k-points, spin-polarised): 43 s on 16 vCPUs (AMD EPYC)."]}}